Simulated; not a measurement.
{"formula": "KTlAl2Br8", "space_group": "R-3", "property": "electric field gradients and quadrupole couplings", "method": {"name": "r²SCAN+rVV10", "program": "dft", "known_error": "In our tests on 74 crystals, 83 quadrupole couplings of various elements lay typically 10% from the measured ones, and within 25% four times in five, though small ones can be far off."}, "notes": ["The gradients are for atoms at rest. Vzz is the tensor's principal value of largest size. A coupling is the size of eQVzz/h, for the isotope's tabulated quadrupole moment Q (Stone, IAEA, INDC(NDS)-0833, 2021). A site's number counts its element's sites in the structure's order.", "Spin–orbit coupling is left out, which can move the gradients at and beside Tl. In our tests it moved some heavy elements' by next to nothing, and Bi's in Bi₂Se₃ by over half.", "We haven't compared a gradient at Tl with measurement, so the known error doesn't cover it.", "The remaining notes are on the crystal's structure and ground state.", "Without spin–orbit coupling, the gap in r²SCAN+rVV10 of a halide of Tl or Pb is typically about 10% too narrow.", "With spin–orbit coupling a gap in r²SCAN+rVV10 is usually too narrow, so it needn't be nearer the real one than the gap without."], "values": {"sites": {"K": {"Vzz_1e21_V_per_m2": 0.016, "asymmetry": 0.0, "isotope": "39K", "quadrupole_coupling_size_MHz": 0.024, "highest_NQR_line_MHz": 0.012}, "Tl": {"Vzz_1e21_V_per_m2": -6.11, "asymmetry": 0.0}, "Al": {"Vzz_1e21_V_per_m2": -0.38, "asymmetry": 0.0, "isotope": "27Al", "quadrupole_coupling_size_MHz": 1.33, "highest_NQR_line_MHz": 0.399}, "Br1": {"Vzz_1e21_V_per_m2": 26.0, "asymmetry": 0.0, "Vzz_axis": "along c (towards a neighbouring Al)", "isotope": "79Br", "quadrupole_coupling_size_MHz": 194, "highest_NQR_line_MHz": 96.9}, "Br2": {"Vzz_1e21_V_per_m2": 25.4, "asymmetry": 0.3, "Vzz_axis": "towards a neighbouring Al", "isotope": "79Br", "quadrupole_coupling_size_MHz": 189, "highest_NQR_line_MHz": 96.0}}}, "structure": {"cell": {"a": 6.962, "c": 28.433}, "sites": [["K", "3a", 0, 0, 0], ["Tl", "3b", 0, 0, 0.5], ["Al", "6c", 0, 0, 0.241], ["Br", "6c", 0, 0, 0.1604], ["Br", "18f", -0.0061, 0.3898, 0.9349]], "relaxed_in": "r²SCAN+rVV10", "starting_structure": "a calculated one from the Alexandria database"}, "ground_state": {"method": "r²SCAN+rVV10", "program": "dft", "energy_above_hull_meV_per_atom": 16, "magnetic_order": "none"}, "notes_on_the_results": {"notes": ["By Löwdin's projections, Br1's p orbital along the axis of Vzz holds 1.63 electrons, and the two across it 1.88 each on average; Br2's p orbital along the axis of Vzz holds 1.64 electrons, and the two across it 1.89 each on average. These counts move charge from anions to cations, so they compare only between sites with like neighbours, and to about 0.03 electron. In our tests such counts followed large changes of a gradient, but not always those of about 10%."]}, "run_times": {"this_property": ["r²SCAN+rVV10 single point with electric field gradients (12 atoms, 108 k-points): 8 s on 16 vCPUs (Intel Xeon).", "r²SCAN+rVV10 single point (12 atoms, 108 k-points): 19 s on 16 vCPUs (Intel Xeon).", "Together these used 7.2 vCPU-minutes."]}}